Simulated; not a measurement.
{"material": "amorphous Hf₇₆Al₁₂Zr₁₂ oxide", "nominal_atomic_percent": {"Al": 4.08, "Hf": 25.85, "O": 65.99, "Zr": 4.08}, "how_its_cells_were_made": "The learned potential PET-MAD-S 1.6 cooled 6 melts of about 99 atoms (starting temperature 4000 to 4500 K) at 87 to 99 K/ps, with its pressure corrected to DFT's, to 45% of their starting temperature, and then to 300 K in a few ps. VASP, in r²SCAN+rVV10 without spin, then relaxed each glass's atoms and volume at 0 K. Springs kept the hot anions from pairing. So fast a quench leaves more disorder than a real glass has, and the composition may really crystallise or unmix.", "cell": "Number 3 of 6. One cell's values scatter about the glass's.", "atoms_in_the_cell": {"Al": 4, "Hf": 26, "O": 66, "Zr": 4}, "structure": {"method": "A learned potential's quench, last relaxed in r²SCAN+rVV10 by our DFT code.", "cubic_cell_side_angstrom": 10.541, "positions_angstrom": {"Al": [[8.91, 7.82, 4.66], [4.45, 5.07, 4.93], [1.3, 10.51, 7.38], [4.77, 0.37, 6.98]], "Hf": [[8.72, 0.71, 5.62], [9.86, 7.09, 1.86], [4.64, 2.65, 2.28], [4.86, 9.08, 9.97], [10.05, 0.11, 9.96], [7.19, 1.32, 10.01], [2.51, 1.54, 10.38], [9.98, 6.29, 7.8], [0.67, 1.52, 2.8], [4.6, 6.31, 1.4], [7.3, 9.06, 7.56], [1.99, 4.55, 2.48], [5.37, 7.94, 4.67], [4.77, 6.56, 7.65], [9.51, 3.98, 0.27], [2.98, 2.65, 5.7], [6.55, 3.27, 6.73], [1.89, 8.0, 9.52], [10.25, 4.77, 4.81], [8.0, 2.35, 2.67], [2.73, 10.3, 4.7], [2.11, 4.64, 8.28], [10.22, 2.62, 7.8], [7.3, 5.36, 3.48], [4.97, 3.86, 9.69], [5.85, 0.6, 4.37]], "O": [[7.26, 1.96, 4.69], [2.37, 2.49, 1.78], [5.93, 5.38, 0.13], [6.78, 0.13, 6.28], [6.03, 7.83, 1.08], [1.42, 3.25, 6.83], [0.78, 0.78, 0.78], [3.61, 3.83, 3.95], [9.73, 4.54, 6.8], [3.73, 4.38, 6.55], [3.9, 4.38, 1.26], [6.22, 9.36, 3.47], [6.3, 1.19, 2.44], [8.22, 10.36, 8.85], [1.88, 10.31, 2.85], [6.17, 4.65, 5.26], [5.2, 6.19, 3.37], [5.0, 2.0, 6.19], [4.05, 1.29, 3.83], [8.5, 7.53, 8.21], [9.41, 0.98, 3.73], [0.36, 5.21, 1.38], [3.16, 3.03, 9.09], [0.52, 3.81, 9.33], [3.96, 6.67, 5.66], [3.7, 5.55, 9.16], [0.75, 7.77, 3.37], [7.59, 2.95, 0.61], [6.29, 3.75, 2.69], [1.63, 1.45, 4.7], [8.28, 5.65, 1.42], [8.62, 8.07, 0.46], [8.57, 0.32, 0.94], [1.08, 1.18, 8.82], [1.56, 9.27, 6.0], [9.83, 2.68, 1.76], [10.13, 6.98, 5.8], [6.05, 7.65, 9.0], [0.69, 3.43, 3.66], [8.37, 2.39, 6.91], [8.6, 3.89, 3.98], [6.17, 2.47, 8.65], [8.67, 9.2, 5.83], [3.16, 10.25, 10.16], [8.8, 5.24, 9.31], [5.97, 7.85, 6.57], [10.4, 0.85, 6.73], [9.25, 2.02, 9.54], [2.76, 6.39, 2.27], [9.31, 6.18, 3.67], [2.95, 0.73, 6.85], [4.59, 9.84, 5.52], [0.74, 8.28, 0.73], [5.99, 4.89, 7.99], [0.66, 9.3, 8.63], [1.56, 5.5, 4.36], [4.72, 2.09, 0.35], [6.16, 10.29, 0.29], [3.3, 8.4, 3.95], [7.25, 7.11, 4.55], [3.47, 7.86, 0.48], [5.48, 10.14, 8.34], [8.84, 8.55, 2.98], [3.54, 8.1, 8.36], [0.89, 6.35, 9.27], [1.59, 6.19, 7.0]], "Zr": [[7.5, 6.6, 10.09], [7.4, 9.34, 1.71], [2.17, 8.43, 2.17], [1.74, 7.27, 5.29]]}}, "density": {"method": "The volume that VASP's r²SCAN+rVV10 gave after the learned potential's quench.", "known_error": "It was 4% from the measured density (root mean square) in 45 oxide glasses and dense films.", "g_per_cm3": 8.75}, "thermal_conductivity": {"method": "Calculated by the harmonic theory of Allen and Feldman, in r²SCAN+rVV10 without spin, by our plane-wave PAW DFT code. That relaxed the cell's atoms again at its volume, to 0.003 eV/Å, and found its force constants by perturbation theory, at 500 eV and Γ. They were interpolated to 4×4×4 wavevectors, with the long-ranged forces of the Born charges. A mode's diffusivity sums its couplings to the others by the heat flux, and we gave that sum's delta function a Gaussian's standard deviation of 1.2 meV, which is four spacings of the lower half of the modes. The modes have Bose–Einstein statistics, and the structure is frozen at every temperature. Anharmonicity, the long free paths of sound waves, any electrons' heat and a film's interfaces are left out.", "known_error": "It usually reads low, and it failed its check on films. For about 55 bulk oxide glasses at room temperature, it gave a median 0.8 of the measured value, and 0.65 to 1.1 for eight in ten. About a quarter of those were measured as diffusivities, which we multiplied by our own heat capacities. For 19 oxide and nitride films the median was 0.8 too, but that range was 0.5 to 1.6, and it predicted the changes between one laboratory's films no better than assuming none. In–Zn and In–Ga–Zn oxides read 0.45 to 0.75, and no oxide of Hf or Zr could be checked. Other temperatures are nearly unchecked, and the cold values can be much lower still, as Si₃N₄'s was at 100 K.", "at_300_k_w_per_m_k": 0.893, "along_x_y_and_z_at_300_k_w_per_m_k": [0.963, 0.872, 0.846], "by_temperature_w_per_m_k": {"100 K": 0.413, "150 K": 0.586, "200 K": 0.721, "250 K": 0.821, "300 K": 0.893, "400 K": 0.984, "500 K": 1.04, "600 K": 1.07}}, "dielectric_response": {"method": "Perturbation theory in r²SCAN+rVV10 by our DFT code, on a shifted 2×2×2 mesh, with the ions' part from the harmonic modes at Γ. One soft mode can dominate that part in a cell.", "known_error": "These weren't themselves checked against measurements. In 356 oxide cells both constants were a median 2% above those of a method in VASP, whose static constant erred by about 25% against measured oxides. That one was 1.6 to 1.8 times too high for five of nine films with much La or Zr, and only 0.4 to 0.6 of the four highest measured constants, those of Nb₂O₅, SrTa₂O₆, LaLuO₃ and a bismuth borate.", "electronic_dielectric_constant": 4.4, "static_dielectric_constant": 20.0, "mean_born_charges_e": {"Al": 3.12, "Hf": 4.97, "O": -2.46, "Zr": 5.12}}, "run_times": ["r²SCAN+rVV10 relaxation, perturbation theory with a field and Allen–Feldman sums in our DFT code (100 atoms): 697 s on 16 vCPUs (AMD EPYC)."]}